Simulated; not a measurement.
{"formula": "BaCuSbSe3", "space_group": "Pbam", "property": "electric field gradients and quadrupole couplings", "method": {"name": "r²SCAN+rVV10", "program": "dft", "known_error": "In our tests on 74 crystals, 83 quadrupole couplings of various elements lay typically 10% from the measured ones, and within 25% four times in five, though small ones can be far off."}, "notes": ["The gradients are for atoms at rest. Vzz is the tensor's principal value of largest size. A coupling is the size of eQVzz/h, for the isotope's tabulated quadrupole moment Q (Stone, IAEA, INDC(NDS)-0833, 2021). A site's number counts its element's sites in the structure's order.", "Spin–orbit coupling is left out, which can move the gradients at and beside Sb. In our tests it moved some heavy elements' by next to nothing, and Bi's in Bi₂Se₃ by over half.", "The remaining notes are on the crystal's structure and ground state.", "r²SCAN+rVV10 puts Cu's and Ag's filled d levels too high, so such a compound's gap is typically 0.6 to 1.1 eV too narrow, and can close."], "values": {"sites": {"Ba1": {"Vzz_1e21_V_per_m2": -7.27, "asymmetry": 0.56, "isotope": "137Ba", "quadrupole_coupling_size_MHz": 41.5, "highest_NQR_line_MHz": 21.8}, "Ba2": {"Vzz_1e21_V_per_m2": 4.44, "asymmetry": 0.37, "isotope": "137Ba", "quadrupole_coupling_size_MHz": 25.3, "highest_NQR_line_MHz": 13.0}, "Cu": {"Vzz_1e21_V_per_m2": 2.1, "asymmetry": 0.5, "Vzz_axis": "at 90° to its shortest bond (to Se)", "isotope": "63Cu", "quadrupole_coupling_size_MHz": 11.2, "highest_NQR_line_MHz": 5.82}, "Sb1": {"Vzz_1e21_V_per_m2": -22.3, "asymmetry": 0.04, "isotope": "121Sb", "quadrupole_coupling_size_MHz": 293, "highest_NQR_line_MHz": 87.9}, "Sb2": {"Vzz_1e21_V_per_m2": -22.6, "asymmetry": 0.09, "isotope": "121Sb", "quadrupole_coupling_size_MHz": 297, "highest_NQR_line_MHz": 88.8}, "Se1": {"Vzz_1e21_V_per_m2": 28.4, "asymmetry": 0.69}, "Se2": {"Vzz_1e21_V_per_m2": 28.4, "asymmetry": 0.52}, "Se3": {"Vzz_1e21_V_per_m2": 29.8, "asymmetry": 0.38}, "Se4": {"Vzz_1e21_V_per_m2": 28.5, "asymmetry": 0.56}}}, "structure": {"cell": {"a": 12.059, "b": 12.92, "c": 8.613}, "sites": [["Ba", "4g", 0.006, 0.1648, 0], ["Ba", "4h", 0.1663, 0.5172, 0.5], ["Cu", "8i", 0.2302, 0.3275, 0.243], ["Sb", "4g", 0.1976, 0.5372, 0], ["Sb", "4h", -0.0027, 0.218, 0.5], ["Se", "4g", 0.2376, 0.7374, 0], ["Se", "4h", 0.2166, 0.7635, 0.5], ["Se", "8i", 0.027, 0.3491, 0.274], ["Se", "8i", 0.1617, 0.9919, 0.217]], "relaxed_in": "r²SCAN+rVV10", "starting_structure": "a guess, made by putting other elements into another crystal's structure, and relaxing or resizing it with learned potentials"}, "ground_state": {"method": "r²SCAN+rVV10", "program": "dft", "energy_above_hull_meV_per_atom": 0, "magnetic_order": "none"}, "notes_on_the_results": {"notes": ["By Löwdin's projections, Cu's d orbitals hold 9.81 electrons, and dxy + dx²−y² − (dxz + dyz)/2 − dz² is 0.00, with z along the axis of Vzz. These counts move charge from anions to cations, so they compare only between sites with like neighbours, and to about 0.03 electron. A positive imbalance makes Vzz more positive, but uneven p orbitals, which aren't counted, often outweigh it."]}, "run_times": {"this_property": ["r²SCAN+rVV10 single point with electric field gradients (48 atoms, 45 k-points): 90 s on 16 vCPUs (Intel Xeon).", "r²SCAN+rVV10 single point (48 atoms, 45 k-points): 2.1 min on 16 vCPUs (Intel Xeon).", "Together these used 58 vCPU-minutes."]}}